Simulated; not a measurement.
{"formula": "BaZrWO6", "space_group": "P-31c", "property": "phonon spectrum", "method": {"name": "harmonic phonons by finite displacements in r²SCAN", "program": "The DFT code for the forces and phonopy 4.13 for the interpolation, with our own scripts for the force constants and sums", "known_error": "In our tests of r²SCAN on insulators without moments, the highest optical frequency at Γ, without any longitudinal shift, was typically 1.3% from the measured one (91 crystals) and the entropy at 298 K 1.2% (62), with nine in ten within about 6 and 4%, but one soft polar mode was 30% too low."}, "notes": ["The force constants are from frozen waves at 4 distinct wavevectors, on a superlattice that is at least 10 Å across.", "The LO–TO splitting is from Born charges and ε∞ found by perturbation theory with r²SCAN.", "The sums over the modes are given whether or not the crystal survives to each temperature, and leave out anharmonicity and thermal expansion.", "An instability between the calculated wavevectors could be missed, as could a weak one to a uniform strain.", "The Debye temperature is that of a Debye spectrum with the same mean frequency, and can lie far from the usual one, which rests on the sound waves.", "The dispersion's lines are in the reciprocal axes of the conventional cell, and run from Γ up to the wave that doubles the primitive cell. A point with * is interpolated, which is least sure for the lowest branches, and can make a real mode imaginary. At ζ = 0 the longitudinal modes have their shift for that direction.", "The values leave out spin–orbit coupling.", "The remaining notes are on the crystal's structure and ground state.", "In a wide-gap oxide of Ti, V, Nb, Ta, Mo or W, the gap in r²SCAN is typically 0 to 15% below the measured edge of absorption, by our tests."], "caution": "Some of these results are doubtful; see the notes after them.", "values": {"has_imaginary_modes": null, "highest_frequency_cm-1": 794, "optical_frequencies_at_gamma_cm-1": [42, 46, 52, 52, 72, 72, 82, 87, 87, 93, 136, 153, 153, 170, 170, 211, 214, 223, 236, 275, 275, 276, 276, 289, 289, 293, 293, 416, 416, 430, 430, 465, 465, 468, 468, 488, 490, 547, 547, 553, 556, 556, 624, 624, 636, 636, 664, 665, 682, 788, 789], "frequencies_at_zone_boundary_cm-1": {"M": [9, 38, 46, 53, 58, 76, 79, 86, 93, 101, 103, 119, 151, 151, 153, 154, 178, 189, 196, 206, 208, 209, 248, 249, 262, 263, 290, 294, 340, 346, 424, 427, 451, 456, 457, 470, 499, 509, 531, 536, 538, 553, 576, 577, 603, 609, 633, 635, 652, 658, 694, 702, 789, 790], "A": [32, 32, 32, 32, 43, 43, 57, 57, 82, 82, 82, 82, 138, 138, 161, 161, 161, 161, 213, 213, 231, 231, 275, 275, 275, 275, 291, 291, 291, 291, 424, 424, 424, 424, 467, 467, 467, 467, 492, 492, 551, 551, 551, 551, 631, 631, 631, 631, 665, 665, 683, 683, 788, 788], "L": [36, 36, 45, 45, 64, 64, 83, 83, 97, 97, 112, 112, 151, 151, 154, 154, 181, 181, 204, 204, 207, 207, 249, 249, 262, 262, 292, 292, 343, 343, 426, 426, 454, 454, 464, 464, 504, 504, 531, 531, 550, 550, 571, 571, 609, 609, 636, 636, 654, 654, 697, 697, 789, 789]}, "dispersion_cm-1": {"(ζ, 0, 0)": {"ζ = 0": [0, 0, 0, 42, 46, 52, 52, 72, 72, 82, 87, 93, 97, 136, 153, 153, 170, 170, 211, 214, 223, 236, 275, 276, 276, 278, 289, 293, 293, 338, 416, 430, 430, 458, 465, 468, 468, 488, 490, 545, 547, 553, 556, 556, 615, 624, 636, 636, 664, 665, 682, 717, 788, 789], "ζ = 1/4*": [22, 29, 43, 53, 60, 71, 75, 76, 87, 88, 90, 98, 108, 126, 160, 162, 170, 183, 207, 216, 221, 222, 261, 262, 264, 267, 290, 292, 338, 340, 423, 431, 448, 452, 453, 466, 502, 509, 524, 536, 543, 547, 558, 568, 600, 615, 635, 638, 660, 668, 673, 712, 787, 793], "ζ = 1/2": [9, 38, 46, 53, 58, 76, 79, 86, 93, 101, 103, 119, 151, 151, 153, 154, 178, 189, 196, 206, 208, 209, 248, 249, 262, 263, 290, 294, 340, 346, 424, 427, 451, 456, 457, 470, 499, 509, 531, 536, 538, 553, 576, 577, 603, 609, 633, 635, 652, 658, 694, 702, 789, 790]}, "(ζ, ζ, 0)": {"ζ = 0": [0, 0, 0, 42, 46, 52, 52, 72, 72, 82, 87, 93, 97, 136, 153, 153, 170, 170, 211, 214, 223, 236, 275, 276, 276, 278, 289, 293, 293, 338, 416, 430, 430, 458, 465, 468, 468, 488, 490, 545, 547, 553, 556, 556, 615, 624, 636, 636, 664, 665, 682, 717, 788, 789], "ζ = 1/3*": [49, 49, 55, 55, 79, 79, 93, 94, 95, 99, 101, 101, 160, 160, 164, 167, 176, 176, 196, 196, 208, 208, 255, 255, 279, 281, 281, 283, 339, 345, 425, 433, 442, 442, 463, 475, 501, 501, 519, 519, 550, 564, 564, 565, 605, 605, 639, 639, 653, 655, 701, 701, 790, 790], "ζ = 1/2": [9, 38, 46, 53, 58, 76, 79, 86, 93, 101, 103, 119, 151, 151, 153, 154, 178, 189, 196, 206, 208, 209, 248, 249, 262, 263, 290, 294, 340, 346, 424, 427, 451, 456, 457, 470, 499, 509, 531, 536, 538, 553, 576, 577, 603, 609, 633, 635, 652, 658, 694, 702, 789, 790]}, "(0, 0, ζ)": {"ζ = 0": [0, 0, 0, 42, 48, 52, 52, 72, 72, 82, 87, 87, 136, 137, 153, 153, 170, 170, 214, 215, 223, 236, 275, 275, 276, 276, 289, 289, 293, 293, 416, 416, 430, 430, 465, 465, 468, 468, 490, 493, 547, 547, 556, 556, 624, 624, 636, 636, 664, 665, 682, 683, 788, 789], "ζ = 1/4*": [17, 17, 28, 43, 46, 46, 48, 75, 76, 76, 86, 86, 137, 137, 155, 155, 167, 167, 213, 215, 226, 235, 275, 275, 276, 276, 289, 289, 292, 292, 418, 418, 428, 428, 465, 465, 468, 468, 491, 493, 548, 548, 555, 555, 626, 626, 635, 635, 664, 665, 683, 683, 788, 789], "ζ = 1/2": [32, 32, 32, 32, 43, 43, 57, 57, 82, 82, 82, 82, 138, 138, 161, 161, 161, 161, 213, 213, 231, 231, 275, 275, 275, 275, 291, 291, 291, 291, 424, 424, 424, 424, 467, 467, 467, 467, 492, 492, 551, 551, 551, 551, 631, 631, 631, 631, 665, 665, 683, 683, 788, 788]}}, "density_of_states": {"bin_width_cm-1": 40, "percent_of_modes": [2, 11, 9, 5, 7, 6, 7, 4, 4, 0, 4, 7, 4, 7, 4, 7, 4, 3, 0, 4]}, "mean_frequency_cm-1": 346, "mean_frequency_by_element_cm-1": {"Ba": 84, "Zr": 216, "W": 179, "O": 439}, "debye_temperature_of_the_mean_frequency_K": 664, "widest_gap_cm-1": 70, "branch_groups": [{"branches": 22, "range_cm-1": [0, 236], "kinetic_energy_percent": {"O": 40, "Ba": 27, "W": 20, "Zr": 13}}, {"branches": 8, "range_cm-1": [244, 346], "kinetic_energy_percent": {"O": 56, "Zr": 31, "W": 13}}, {"branches": 22, "range_cm-1": [416, 717], "kinetic_energy_percent": {"O": 94}}, {"branches": 2, "range_cm-1": [786, 794], "kinetic_energy_percent": {"O": 99}}], "zero_point_energy_meV_per_atom": 64.3, "vibrational_free_energy_meV_per_atom": {"50 K": 64, "100 K": 61, "200 K": 48, "298 K": 28, "600 K": -70, "1000 K": -256}, "vibrational_entropy_J_per_K_mol_atoms": {"50 K": 3.2, "100 K": 7.9, "200 K": 16.3, "298 K": 23.2, "600 K": 38.2, "1000 K": 50.3}, "isochoric_heat_capacity_J_per_K_mol_atoms": {"50 K": 4.8, "100 K": 9.2, "200 K": 15.4, "298 K": 19.1, "600 K": 23.1, "1000 K": 24.2}, "isochoric_specific_heat_at_298_K_J_per_g_K": 0.338, "mean_on_site_force_constant_N_per_m": {"Ba": 74, "Zr": 366, "W": 616, "O": 220}, "rms_displacement_along_one_axis_at_298_K_Å": null, "rms_displacement_along_one_axis_at_0_K_Å": null, "rms_displacement_by_axis_at_298_K_Å": null}, "structure": {"cell": {"a": 5.416, "c": 11.268}, "sites": [["Ba", "2b", 0, 0, 0], ["Zr", "2c", "1/3", "2/3", 0.25], ["W", "2d", "2/3", "1/3", 0.25], ["O", "12i", 0.0226, 0.4018, 0.6517]], "relaxed_in": "r²SCAN", "starting_structure": "a calculated one from the Alexandria database"}, "ground_state": {"method": "r²SCAN", "program": "dft", "energy_above_hull_meV_per_atom": 91, "magnetic_order": "none"}, "notes_on_the_results": {"notes": ["The optical frequencies at Γ are without the shift of the longitudinal modes, which takes none above the highest.", "The zone's boundary is listed only where a wave doubles the cell. The softest mode there has 58% of its kinetic energy on Ba, 15% on O, 15% on W and 12% on Zr, and moves the atoms mostly perpendicular to c. Ba moves furthest.", "A mode at Γ or on the zone's boundary is too soft, beside the calculation's noise, to be sure of its frequency or that it's real, so the displacements are unsettled and may be far off, and the sums at 50 to 200 K are less sure than the rest."]}, "run_times": {"this_property": ["r²SCAN single point (18 atoms, 72 k-points): 13 s on 4 vCPUs (AMD EPYC).", "r²SCAN single point, 47 runs: from 9 s (18 atoms, 72 k-points) to 23 s (36 atoms, 36 k-points) on 16 vCPUs (AMD EPYC), summing to 14 min.", "r²SCAN DFPT permittivity and Born charges with their ground state (18 atoms, 48 k-points, further k-points of its own for the field's response): 14 s on 16 vCPUs (AMD EPYC).", "phonopy, phonon spectrum and thermal properties from given force constants (18 atoms): 10 s on 4 vCPUs (Intel Xeon).", "phonopy, phonon density of states from given force constants (18 atoms): 4 s on 4 vCPUs (Intel Xeon).", "phonopy, phonon dispersion from given force constants (18 atoms): 3 s on 4 vCPUs (AMD EPYC).", "Together these used 3.8 vCPU-hours."]}}